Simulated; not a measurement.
{"formula": "ZnSbN", "space_group": "Cm", "property": "optical response and colour of a metal", "method": {"name": "r²SCAN+rVV10", "program": "dft", "known_error": "In our tests on 21 metals, its reflectance near 633 nm missed the measured one by 4 percentage points in the median, but by 19 to 28 in copper, TiN and AuAl₂, and in an earlier test by 38 in VN."}, "notes": ["The spectrum is that of independent particles, without local fields or spin–orbit coupling. The free electrons' damping isn't calculated, but taken as 0.1 eV. The transitions between bands are smeared by 0.1 eV, and their lifetimes, which would smooth peaks and dips, are left out.", "Local fields would change ε most for light polarised perpendicular to its layers.", "The lowest plasmon is taken as the first energy at which ε₁ rises through zero with an ε₂ under 2, or under 5 if that zero is sharp. The strongest peak of energy loss can lie far higher."], "caution": "The crystal's structure or ground state is in some doubt; see the notes after the results.", "structure": {"cell": {"a": 7.867, "b": 3.276, "c": 11.112, "beta": 102.21}, "sites": [["Zn", "2a", 0, 0, 0], ["Zn", "2a", 0.3201, 0, 0.1228], ["Sb", "2a", 0.0753, 0, 0.2567], ["Sb", "2a", 0.2448, 0, 0.866], ["N", "2a", 0.3814, 0, 0.5637], ["N", "2a", 0.5163, 0, 0.5523]], "relaxed_in": "r²SCAN+rVV10", "starting_structure": "a calculated one from the Alexandria database"}, "values": {"unscreened_plasma_energy_of_free_electrons_eV": 4.68, "least_unscreened_plasma_energy_over_polarisations_eV": 0.04, "polarisation_of_plasmon_and_onset": "in the direction in which the crystal conducts best", "lowest_plasmon_eV": 2.46, "interband_onset_eV": 0.45, "width_of_clear_window_above_plasmon_eV": 0.0, "reflectance_percent": {"450 nm": 31, "550 nm": 34, "633 nm": 40, "650 nm": 41}, "permittivity_at_633_nm": {"ε1": 3.0, "ε2": 2.3}, "dip_in_reflectance": {"wavelength_nm": 490, "reflectance_percent": 28}, "interband_ε2": {"0.5 eV": 1.3, "0.75 eV": 8.6, "1 eV": 9.7, "1.25 eV": 4.4, "1.5 eV": 4.5, "2 eV": 2.2, "3 eV": 6.0, "5 eV": 9.2}, "colour_CIELAB": {"L*": 66, "a*": 6, "b*": 6, "C*": 8}, "sunlight_absorbed_by_an_opaque_piece_percent": 55, "daylight_through_a_10_nm_film_percent": 60, "width_of_hyperbolic_range_eV": 1.88, "absorption_of_a_small_sphere_in_water_um2_per_um3": {"400 to 700 nm": 13, "700 to 1350 nm": 7.1}, "mean_interband_ε2_from_800_to_2500_nm": 6.3}, "ground_state": {"method": "r²SCAN+rVV10", "program": "dft", "energy_above_hull_meV_per_atom": 110, "magnetic_order": "none"}, "notes_on_the_results": {"notes": ["A reflectance is a flat surface's at normal incidence, and the colour is that of its mirror reflection in daylight. They and ε are means over polarisations. The film is free-standing, and the sunlight is AM1.5G. The sphere is far smaller than the wavelength, and a value for a range is a mean over photon energy. The dip is the lowest clear local minimum from 390 to 750 nm, and its place is only rough.", "The crystal is so anisotropic that the film is calculated from the whole tensor of ε, and not from its mean. The film's value is the daylight that passes through flat grains which are much wider than the wavelength, averaged over all their orientations, for unpolarised light that falls face on. A single crystal 10 nm thick would pass 45 to 70%, depending on its orientation. A film whose grains are far smaller than its thickness would pass 60%, by Bruggeman's effective medium. We haven't tested either model of the grains against a measured film, and grains of a size between them can give a value outside both.", "The free electrons' plasma energy is 4.68 eV (7.2 along b, 3.8 along a and 0.0 perpendicular to the ab plane). The plasmon is given for light polarised in the direction in which the crystal conducts best. With the transitions between bands, the lowest plasmon lies at 2.46 eV, where that polarisation's ε₁ rises through zero and ε₂, with the free electrons' part, is 4.2. With such a loss a zero counts only if its width is under a fifth of its energy, and this one's width is 0.44 eV.", "Up to 8 eV, the mean ε₂ of the transitions between bands has local peaks of 11 at 0.9 eV and 15 at 4.2 eV. For light polarised in the direction in which the crystal conducts best, the ε₂ of the transitions between bands first reaches 1 at 0.45 eV. It is over 1 at the plasmon, so no clear window, in which it would stay under 1, opens there.", "At 633 nm, by axis, ε is −7.1 + 3.7i along b, 7.0 + 1.3i at 38° from c and 9.2 + 1.8i at 50° from a. Depending on the polarisation, the reflectance runs from 22 to 74%, a contrast of 52 points.", "Between 0.5 and 5 eV, a small sphere of it in water absorbs with its most prominent peak at 4.55 eV, where its cross-section for each volume is 75 μm² per μm³ and ε is −3.2 + 3.0i for the polarisation that absorbs most. The sphere's plasmon needs ε₁ near −3.5 and a small ε₂.", "From 0.3 eV, the lowest energy that is looked at, to 2.18 eV the crystal is hyperbolic: ε₁ is negative for one polarisation and positive for another, and in both larger in size than ε₂. The loss matters least at 0.49 eV, where ε is −185 + 44i along b and 12 + 0.14i perpendicular to the ab plane. Its upper end is set by the negative ε₁, and just beyond it ε is −3.6 + 3.8i along b.", "The remaining notes are on the crystal's structure and ground state.", "The crystal's relaxation moved far from the starting structure."]}, "run_times": {"this_property": ["r²SCAN+rVV10 single point with independent-particle optics (6 atoms, 432 k-points, 40 empty bands): 30 min on 4 vCPUs (AMD EPYC)."]}}